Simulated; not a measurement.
{"formula": "Cu6TeSe2", "space_group": "C2/c", "property": "band gap", "method": {"name": "HSE06, without phonons or spin–orbit coupling, but for the values that name the coupling", "program": "dft", "known_error": "In our tests on 80 compounds of Cu or Ag, HSE06 missed the measured gap by 0.35 eV on average, and was usually too narrow."}, "notes": ["HSE06's band edges were sought on its k-mesh, at points where the ground state's bands lie at or near their edges, and where its own levels pointed to a narrower gap. So a place that symmetry doesn't fix is usually taken from those bands, and is only rough.", "The change that spin–orbit coupling makes to the gap is from HSE06 made self-consistent with it.", "Coordinates of k are in the reciprocal axes of the conventional cell."], "values": {"band_gap_eV": 0.56, "gap_type": "indirect", "valence_top_at": "Γ", "conduction_bottom_at": "near k = (0.22, 0, 0.21)", "least_direct_gap_eV": 0.89, "least_direct_gap_at": "near k = (0.13, 0, 0.16)", "band_gap_with_spin_orbit_eV": 0.51, "least_direct_gap_with_spin_orbit_eV": 0.87}, "structure": {"cell": {"a": 12.254, "b": 7.42, "c": 8.099, "beta": 121.17}, "sites": [["Cu", "8f", 0.0745, 0.0061, 0.4414], ["Cu", "8f", 0.1016, 0.2266, 0.7256], ["Cu", "8f", 0.1297, 0.3256, 0.064], ["Te", "4e", 0, 0.488, 0.25], ["Se", "8f", 0.1916, 0.0655, 0.2819]], "relaxed_in": "r²SCAN", "starting_structure": "a calculated one from the Alexandria database"}, "ground_state": {"method": "r²SCAN", "program": "dft", "energy_above_hull_meV_per_atom": 87, "band_gap_eV": 0.15, "band_gap_with_spin_orbit_eV": 0.12, "magnetic_order": "none"}, "notes_on_the_results": {"notes": ["At their nearest, the two edges' k-points lie 0.28 Å⁻¹ apart."]}, "run_times": {"this_property": ["HSE06 single point with band energies, 3 runs (18 atoms): from 33 s (16 k-points, bands at 2 k-points) to 5.0 min (60 k-points, bands at 16 k-points) on 16 vCPUs (Intel Xeon), summing to 7.6 min.", "HSE06 single point (18 atoms, 60 k-points): 53 s on 16 vCPUs (AMD EPYC).", "HSE06+SOC single point with band energies (18 atoms, 16 k-points, bands at 2 k-points): 4.2 min on 32 vCPUs (Intel Xeon).", "Together these used 4.5 vCPU-hours."]}}